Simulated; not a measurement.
{"formula": "V3Fe2Ga2", "space_group": "R-3m", "property": "Bader charges", "method": {"name": "r²SCAN, with Bader's analysis of the density", "program": "our DFT code", "known_error": "In our tests on over 100 crystals, our DFT code's and VASP's mean charges of an element differed by 0.01 e in the median, and by about 0.3 e at most, in perchlorates, where our DFT code's match a calculation with all the electrons."}, "notes": ["Sites are numbered by element in the order of the structure's list, and are given only where an element's atoms differ by 0.05 e or more.", "A Bader charge is not an oxidation state: in a salt it's usually smaller, and in an alloy it also counts how the atoms share the space.", "Our own script averages the atoms' charges, and gives any maximum of the density on a bond between two like atoms of a non-metal or metalloid to those atoms.", "Electrons between the atoms, as in an electride, count as an atom's unless the density has a maximum there.", "The remaining notes are on the crystal's structure and ground state.", "r²SCAN puts the magnetic metals Cr, Fe and Co too low in energy beside many of their compounds, so one that has been made can seem unstable, most of all where that element is among its competing phases.", "r²SCAN can give a metal moments that are too large, or that the real one lacks, and can choose the wrong order."], "structure": {"cell": {"a": 4.186, "c": 17.832}, "sites": [["V", "3a", 0, 0, 0], ["V", "6c", 0, 0, 0.1485], ["Fe", "6c", 0, 0, 0.2825], ["Ga", "6c", 0, 0, 0.4235]], "relaxed_in": "r²SCAN", "starting_structure": "a calculated one from the Alexandria database"}, "values": {"mean_charges_e": {"V": 0.61, "Fe": -0.53, "Ga": -0.39}, "charges_of_unlike_sites_e": {"V1": 0.77, "V2": 0.54}, "mean_basin_volumes_Å3": {"V": 11.3, "Fe": 13.7, "Ga": 14.5}}, "ground_state": {"method": "r²SCAN", "program": "our DFT code", "energy_above_hull_meV_per_atom": 66, "magnetic_order": "antiferromagnetic"}, "run_times": {"this_property": ["Our DFT code, r²SCAN single point with Bader charges (14 atoms, 675 k-points, spin-polarised): 42 s on 16 vCPUs (AMD EPYC)."]}}